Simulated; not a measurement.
{"formula": "LuY7O12", "space_group": "I2_12_12_1", "property": "second-order optical susceptibility", "method": {"name": "r²SCAN perturbation theory to third order, for the electrons at low frequency with the ions held", "program": "The DFT code, with our own scripts for the figures over directions", "known_error": "In our tests on 17 crystals with gaps over 1.5 eV in r²SCAN, a main entry was typically 15% from the one measured with infrared light and at worst 3 times it, in NaNO₂, and small entries were far rougher."}, "notes": ["The response has local fields but no excitons, and keeps r²SCAN's own gap, which is about 4.6 eV on its k-mesh, though a mesh can miss the band edges.", "d is half of χ⁽²⁾, in Voigt's notation with x, y and z along a, b and c. Symmetry, and Kleinman's at low frequency, gives the entries that aren't listed, and all change sign in the inverted crystal.", "A powder's d is Kurtz and Perry's root mean square over orientations, which ignores phase matching. The largest d is a size, without its sign.", "Miller's ratio is the powder's d over the cube of the mean linear susceptibility.", "A direction in square brackets is a lattice vector's.", "The remaining notes are on the crystal's structure and ground state.", "The gap in r²SCAN is typically 20 to 30% too narrow, by our tests."], "structure": {"cell": {"a": 10.577, "b": 10.575, "c": 10.584}, "sites": [["Lu", "4a", 0.033, 0, 0.25], ["Y", "4a", 0.5325, 0, 0.25], ["Y", "4b", 0.25, 0.0313, 0], ["Y", "4b", 0.25, 0.5325, 0], ["Y", "4c", 0, 0.25, 0.4664], ["Y", "4c", 0, 0.25, 0.9685], ["Y", "8d", 0.2485, 0.2502, 0.2491], ["O", "8d", 0.1069, 0.1487, 0.1215], ["O", "8d", 0.1101, 0.3478, 0.6199], ["O", "8d", 0.1181, 0.3929, 0.3466], ["O", "8d", 0.1205, 0.1093, 0.8487], ["O", "8d", 0.1512, 0.1199, 0.3894], ["O", "8d", 0.1518, 0.3796, 0.8912]], "relaxed_in": "r²SCAN", "starting_structure": "a guess, made by putting other elements into another crystal's structure, and relaxing or resizing it with learned potentials"}, "values": {"powder_d_pm_per_V": 0.12, "largest_d_with_pump_and_harmonic_polarised_alike_pm_per_V": 0.16, "light_polarised_for_that_d": "along [111]", "d_pm_per_V": {"d14": 0.14}, "refractive_indices_for_light_polarised": {"along a": 1.94, "along b": 1.941, "along c": 1.939}, "miller_ratio_pm_per_V": 0.006}, "ground_state": {"method": "r²SCAN", "program": "dft", "energy_above_hull_meV_per_atom": 1, "magnetic_order": "none"}, "run_times": {"this_property": ["r²SCAN DFPT Raman tensors and χ⁽²⁾ with their ground state (40 atoms, 2×2×2 k-mesh, further k-points of its own for the field's response): 92 s on 16 vCPUs (AMD EPYC)."]}}